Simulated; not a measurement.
{"formula": "LiZnPS4", "space_group": "I-4", "property": "infrared spectrum", "method": {"name": "r²SCAN, from the harmonic vibrations at Γ and the Born charges", "program": "dft", "known_error": "In our tests of r²SCAN on 200 measured infrared and Raman lines of 41 crystals, half of the frequencies were within 1.6% and nine in ten within 7%, soft ones worst, but no intensity was compared with a measurement."}, "notes": ["By symmetry, the optical modes are 3A, seen in Raman spectra alone; and 5B + 5E, seen in both Raman and infrared spectra.", "Only a few kinds of bond are examined in naming a mode's motion, so it may also stretch others.", "The lines are at their harmonic, transverse frequencies. Stability away from Γ wasn't calculated. Intensities are areas, averaged over directions and for a mole of the formula as it's written. A relative one has the largest as 100, and is null where symmetry forbids the line. Brackets give the direction of the field that is absorbed. Only the main shares of the kinetic energy are given.", "The remaining notes are on the crystal's structure and ground state.", "The gap in r²SCAN is typically 20 to 30% too narrow, by our tests."], "structure": {"cell": {"a": 5.772, "c": 8.973}, "sites": [["Li", "2a", 0, 0, 0], ["Zn", "2b", 0, 0, 0.5], ["P", "2c", 0, 0.5, 0.25], ["S", "8g", 0.2095, 0.2764, 0.3659]], "relaxed_in": "r²SCAN", "starting_structure": "a measured one from the Crystallography Open Database"}, "values": {"infrared_active_lines": 10, "strongest_line_cm-1": 548, "its_intensity_km_per_mol": 968, "total_intensity_km_per_mol": 2521, "highest_polar_longitudinal_frequency_cm-1": 585, "lines": [{"frequency_cm-1": 87, "symmetry": "E (⊥ c)", "relative_intensity": 4, "raman_active": true, "kinetic_energy": "S 78%, Zn 18%", "motion": "turns PS₄ groups"}, {"frequency_cm-1": 127, "symmetry": "B (∥ c)", "relative_intensity": 5, "raman_active": true, "kinetic_energy": "Zn 59%, S 29%"}, {"frequency_cm-1": 180, "symmetry": "E (⊥ c)", "relative_intensity": 7, "raman_active": true, "kinetic_energy": "S 40%, Zn 40%"}, {"frequency_cm-1": 181, "symmetry": "A", "relative_intensity": null, "raman_active": true, "kinetic_energy": "S 100%", "motion": "bends PS₄ groups"}, {"frequency_cm-1": 244, "symmetry": "B (∥ c)", "relative_intensity": 15, "raman_active": true, "kinetic_energy": "S 64%, Li 22%", "motion": "bends PS₄ groups"}, {"frequency_cm-1": 255, "symmetry": "A", "relative_intensity": null, "raman_active": true, "kinetic_energy": "S 100%", "motion": "turns PS₄ groups"}, {"frequency_cm-1": 278, "symmetry": "B (∥ c)", "relative_intensity": 13, "raman_active": true, "kinetic_energy": "S 42%, Li 35%"}, {"frequency_cm-1": 312, "symmetry": "E (⊥ c)", "relative_intensity": 11, "raman_active": true, "kinetic_energy": "S 55%, Li 26%", "motion": "stretches Zn–S"}, {"frequency_cm-1": 356, "symmetry": "B (∥ c)", "relative_intensity": 2, "raman_active": true, "kinetic_energy": "S 69%, Li 29%", "motion": "bends PS₄ groups"}, {"frequency_cm-1": 384, "symmetry": "E (⊥ c)", "relative_intensity": 57, "raman_active": true, "kinetic_energy": "Li 63%, S 34%"}, {"frequency_cm-1": 420, "symmetry": "A", "relative_intensity": null, "raman_active": true, "kinetic_energy": "S 100%", "motion": "stretches P–S symmetrically"}, {"frequency_cm-1": 504, "symmetry": "B (∥ c)", "relative_intensity": 47, "raman_active": true, "kinetic_energy": "P 60%, S 40%", "motion": "stretches P–S antisymmetrically"}, {"frequency_cm-1": 548, "symmetry": "E (⊥ c)", "relative_intensity": 100, "raman_active": true, "kinetic_energy": "P 63%, S 37%", "motion": "stretches P–S antisymmetrically"}]}, "ground_state": {"method": "r²SCAN", "program": "dft", "energy_above_hull_meV_per_atom": 0, "magnetic_order": "none"}, "notes_on_the_results": {"notes": ["The Born charges, as means over directions and each element's atoms, are 1.09 for Li, 2.08 for Zn, 2.90 for P and −1.52 for S. A line's dipole needn't follow from the mean Born charges, since their principal values run from −2.31 to −0.89 for S."]}, "run_times": {"this_property": ["r²SCAN DFPT Γ-point phonons, permittivity and Born charges with their ground state (7 atoms, 4×4×4 k-mesh, further k-points of its own for the field's response): 12 s on 16 vCPUs (AMD EPYC)."]}}